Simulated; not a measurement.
{"formula": "Mg3BN3", "space_group": "P6_3/mmc", "property": "point defect", "of": {"defect": "Gd on Mg's site", "site": ["Mg", "2b", 0, 0, 0.25]}, "method": {"name": "r²SCAN supercell at one k-point, searched from several starting structures in PBEsol, relaxed in VASP, given its energies by single points in our DFT code, corrected for its size, and set against HSE06's band edges, with the 4f electrons of Gd held in the core, as many as Gd³⁺ has, but only in VASP", "program": "VASP 6.6.1 for the supercells' structures, with our DFT code for their energies, our DFT code for the band edges and the permittivity, and pydefect 0.10.1 for the correction", "known_error": "This sort of defect wasn't checked systematically, but donors' levels deeper than 0.1 eV were 0.4 eV from measured ones on average, and anion vacancies' 0.6 eV; any level at which the 4f shell of Gd gains or loses an electron is missing, and so is any charge that needs one; formation energies were 0.5 eV off for Schottky and Frenkel pairs, nearly all in halides, and a like calculation of neutral oxygen vacancies was 0.8 eV off. All those tests but the oxygen vacancies' had VASP's energies for the supercells, and not our DFT code's. The cells weren't relaxed again in our DFT code, which would usually change the energies only slightly."}, "notes": ["Charges from +1 to −1 were calculated, in a supercell of 126 atoms whose images lie 10.6 Å apart. There, at one mean-value k-point, away from Γ, VASP relaxed nine defect structures with PBEsol, and then, with r²SCAN, the best at each charge that the defect held. A relaxation stops, often at its first step in the second functional, once it is predicted to gain under 4 meV more in the first or 8 meV in the second, and that gain is counted. One that runs out of steps may have up to 50 meV left. The size correction (after Kumagai and Oba) uses a static permittivity of 6.3 to 13.6 by axis. Of two sites it is on the one that is lowest at a charge of +1, by 0.11 eV in PBEsol. Its other charges were started only there, and on another site its levels may differ.", "The remaining notes are on the crystal's structure and ground state.", "The gap in r²SCAN is typically 20 to 30% too narrow, by our tests."], "caution": "Some of these results are doubtful; see the notes after them.", "values": {"host_band_gap_eV": 2.53, "stable_charges": [1, 0], "transition_levels": [{"charges": "+1/0", "above_valence_band_eV": 2.46, "below_conduction_band_eV": 0.07, "kind": "shallow donor"}], "formation_energy_with_fermi_level_at_valence_band_top_eV": {"+1": -0.92, "0": 1.55, "-1": 4.78}, "formation_energy_with_fermi_level_in_mid_gap_eV": 0.35, "growth_for_these_energies": {"favours_the_defect": "most", "chemical_potentials_from_elements_at_0_K_eV": {"Gd": -1.31, "Mg": -0.02}, "in_equilibrium_with": ["the phases into which the crystal would decompose, in its place", "solid Mg₃N₂ from the Materials Project", "solid GdB₄ from the Materials Project", "solid GdBN₂ from the Materials Project"]}}, "structure": {"cell": {"a": 3.535, "c": 16.006}, "sites": [["Mg", "2b", 0, 0, 0.25], ["Mg", "4f", "1/3", "2/3", 0.1227], ["B", "2a", 0, 0, 0], ["N", "2c", "1/3", "2/3", 0.25], ["N", "4e", 0, 0, 0.0837]], "relaxed_in": "r²SCAN", "starting_structure": "a measured one from the Crystallography Open Database"}, "ground_state": {"method": "r²SCAN", "program": "our DFT code", "energy_above_hull_meV_per_atom": 16, "magnetic_order": "none"}, "notes_on_the_results": {"notes": ["Aligned by the mean electrostatic potential, HSE06's valence-band top lies 0.60 eV below r²SCAN's, and its conduction-band bottom 0.15 eV above r²SCAN's, whose gap is 1.78 eV with the supercell's settings. Unless it is said below, a deep level stays put while those edges move, so its depth changes by that edge's shift.", "The formation energies and levels are from single points in our DFT code with r²SCAN, at the same k-point, on the structures that VASP relaxed: the perfect cell's and the defect's at charges of +1 and −1. The elements' energies are our DFT code's too, as the chemical potentials are. The structures, the spins, the orbitals that decide which states count and the band masses are VASP's. So are r²SCAN's own gap and band edges above. In our DFT code, Gd's seven 4f electrons are in the valence, with their spins parallel to any others.", "The level (+1/0) is shallow: no deeper state of its electron was found by a search that began in PBEsol, and a hydrogen-like model with a calculated band mass of 0.35 free-electron masses binds it by roughly 0.071 eV. No negative state was found to be stable in the gap (though the crossing (+1/−1) lies only 0.31 eV inside the conduction band).", "At a charge of +1, it has 5 N at 2.20 to 2.52 Å, where Mg had 5 N at 2.04 to 2.66 Å.", "At a charge of −1 it or the atoms near it can rearrange, but the best such structure that was found misses being stable by 0.70 eV where it comes nearest: it has 5 N at 2.20 to 2.57 Å, where Mg had 5 N at 2.04 to 2.66 Å.", "These energies put the crystal 16 meV per atom above its competing phases of other formulas, which is within the functional's error, so it is taken as level with them, which narrows the chemical potentials' range or fixes them.", "In VASP the 4f electrons of Gd are held in the core, so any band edge, level or trapping that they would bring is left out. At a charge of −1 the extra electrons spread widely from each of the search's usual starting structures that settled in PBEsol, whose conduction band lies too low. So three distorted starting structures were relaxed again at a k-point where that band lies 0.78 eV higher. The lowest structure that kept those electrons localised was relaxed in r²SCAN at the usual k-point, and kept them there too.", "N₂ is taken as no richer than at 1000 K and 1 bar, and all else is at 0 K. With the Fermi level less than 0.92 eV above the valence-band top its energy is below zero, so it would form until it had pushed the Fermi level back.", "Only the nearest neighbours are listed, so longer bonds may be left out. HSE06 often makes so wide a gap too narrow, by a few tenths of an eV or, in the widest, by over 2 eV, so levels may lie further from one edge or both than is given, and one just inside the true gap may be missed. The edges' error also passes into the formation energies of charged states, and of those with a shallow or localised carrier.", "The remaining notes are on the crystal's structure and ground state.", "Only estimates put some other structures of this formula higher, so one may still be lower. They rest partly on a stored DFT result in our DFT code's r²SCAN+rVV10, shifted by a fit to the scale of our DFT code's r²SCAN, and partly on a structure that a learned potential relaxed, and DFT didn't."]}, "run_times": {"this_property": ["Our DFT code, r²SCAN single point, 4 runs: from 6 s (14 atoms, 98 k-points) to 2.4 min (126 atoms, 1 k-point, spin-polarised, charged cell) on 4 vCPUs, summing to 5.2 min.", "Our DFT code, HSE06 single point (14 atoms, 98 k-points): 17 s on 16 vCPUs (AMD EPYC).", "Our DFT code, r²SCAN single point with band energies (14 atoms, 128 k-points, bands at 4 k-points): 8 s on 4 vCPUs (AMD EPYC).", "Our DFT code, r²SCAN DFPT Γ-point phonons, permittivity and Born charges with their ground state (14 atoms, 128 k-points, further k-points of its own for the field's response): 18 s on 16 vCPUs (AMD EPYC).", "pydefect, finite-size charge corrections, 9 runs: 2 to 4 s each on 4 vCPUs (AMD EPYC), summing to 29 s.", "Its runs, timed or not, include those on the perfect crystal, and any on an element, but not those behind its hull of competing phases."]}}